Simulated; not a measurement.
{"formula": "Ca2MnZrO6", "space_group": "P2_1/c", "property": "phonon spectrum", "method": {"name": "harmonic phonons by finite displacements in r²SCAN+U", "program": "The DFT code for the forces and phonopy 4.13 for the interpolation, with our own scripts for the force constants and sums", "known_error": "In our tests of r²SCAN on magnetic insulators, mostly with a U, the highest optical frequency at Γ, without any longitudinal shift, was typically 1% from the measured one and at worst 35% (17 crystals), and the entropy, which lacks the spins' part, up to 22% too low (4)."}, "notes": ["The force constants are from frozen waves at 8 distinct wavevectors, on a superlattice that is at least 10 Å across.", "The LO–TO splitting is from Born charges and ε∞ found by perturbation theory with PBEsol+U, on the crystal as relaxed in PBEsol+U, with a U of 3.9 eV on Mn, so the longitudinal modes and the highest frequency are less sure than the rest.", "The sums over the modes are given whether or not the crystal survives to each temperature, and leave out anharmonicity, thermal expansion and the spins' part.", "An instability between the calculated wavevectors could be missed, as could a weak one to a uniform strain.", "The Debye temperature is that of a Debye spectrum with the same mean frequency, and can lie far from the usual one, which rests on the sound waves.", "The dispersion's lines are in the reciprocal axes of the conventional cell, and run from Γ up to the wave that doubles the primitive cell. A point with * is interpolated, which is least sure for the lowest branches, and can make a real mode imaginary. At ζ = 0 the longitudinal modes have their shift for that direction.", "Wavevectors q are in the reciprocal axes of the conventional cell.", "The remaining notes are on the crystal's structure and ground state.", "In our tests on oxides, the gap in r²SCAN with a U missed measured ones by 0.5 eV on average, and was about as often too wide as too narrow.", "r²SCAN+U can choose the wrong magnetic order, or give one to a crystal that really has none."], "caution": "The crystal's structure or ground state is in some doubt; see the notes after the results.", "structure": {"cell": {"a": 5.425, "b": 5.532, "c": 9.414, "beta": 124.82}, "sites": [["Ca", "4e", 0.2381, 0.0454, 0.749], ["Mn", "2a", 0, 0, 0], ["Zr", "2d", 0.5, 0, 0.5], ["O", "4e", 0.1495, 0.2181, 0.4552], ["O", "4e", 0.2372, 0.6978, 0.4557], ["O", "4e", 0.3231, 0.0241, 0.2384]], "relaxed_in": "r²SCAN+U (U = 1.7 eV on Mn)", "starting_structure": "a calculated one from the Alexandria database"}, "values": {"has_imaginary_modes": false, "highest_frequency_cm-1": 782, "optical_frequencies_at_gamma_cm-1": [119, 131, 153, 154, 166, 170, 182, 185, 193, 194, 195, 196, 203, 213, 222, 226, 233, 249, 253, 263, 269, 273, 275, 278, 294, 305, 309, 321, 324, 329, 331, 349, 358, 382, 388, 410, 415, 418, 441, 444, 450, 459, 463, 477, 494, 506, 524, 527, 532, 534, 544, 579, 584, 586, 731, 754, 780], "frequencies_at_zone_boundary_cm-1": {"q = (0, 0, 1/2)": [85, 85, 93, 93, 150, 150, 165, 165, 169, 169, 185, 185, 193, 193, 204, 204, 226, 226, 230, 230, 244, 244, 269, 269, 285, 285, 295, 295, 304, 304, 328, 328, 336, 336, 356, 356, 394, 394, 400, 400, 448, 448, 457, 457, 463, 463, 494, 494, 516, 516, 534, 534, 563, 563, 583, 583, 742, 742, 771, 771], "q = (1/2, 0, 0)": [93, 106, 112, 130, 138, 145, 150, 156, 157, 171, 176, 190, 198, 199, 214, 220, 225, 231, 238, 241, 248, 260, 270, 273, 274, 276, 296, 298, 298, 314, 319, 321, 354, 357, 385, 386, 388, 388, 408, 420, 420, 425, 431, 432, 483, 485, 503, 509, 549, 553, 558, 559, 560, 564, 565, 571, 748, 751, 775, 776], "q = (1/2, 1/2, 1/2)": [100, 100, 112, 112, 144, 144, 160, 160, 166, 166, 174, 174, 192, 192, 202, 202, 208, 208, 251, 251, 259, 259, 269, 269, 269, 269, 295, 295, 318, 318, 321, 321, 340, 340, 367, 367, 380, 380, 391, 391, 454, 454, 458, 458, 479, 479, 488, 488, 518, 518, 527, 527, 538, 538, 586, 586, 726, 726, 757, 757], "q = (0, 1/2, 1/2)": [106, 106, 122, 122, 135, 135, 144, 144, 158, 158, 196, 196, 204, 204, 226, 226, 229, 229, 249, 249, 263, 263, 275, 275, 277, 277, 292, 292, 309, 309, 313, 313, 354, 354, 375, 375, 394, 394, 415, 415, 428, 428, 440, 440, 473, 473, 494, 494, 558, 558, 562, 562, 563, 563, 566, 566, 749, 749, 776, 776], "q = (1/2, 0, 1/2)": [112, 112, 116, 116, 140, 140, 150, 150, 162, 162, 177, 177, 203, 203, 216, 216, 222, 222, 237, 237, 248, 248, 265, 265, 276, 276, 294, 294, 313, 313, 330, 330, 335, 335, 386, 386, 395, 395, 413, 413, 416, 416, 430, 430, 495, 495, 507, 507, 524, 524, 550, 550, 562, 562, 574, 574, 746, 746, 769, 769], "q = (0, 1/2, 0)": [115, 115, 124, 124, 138, 138, 150, 150, 170, 170, 174, 174, 189, 189, 219, 219, 229, 229, 239, 239, 256, 256, 270, 270, 282, 282, 297, 297, 309, 309, 323, 323, 352, 352, 371, 371, 386, 386, 417, 417, 430, 430, 436, 436, 484, 484, 497, 497, 523, 523, 557, 557, 568, 568, 572, 572, 745, 745, 769, 769], "q = (1/2, 1/2, 0)": [116, 116, 125, 125, 139, 139, 152, 152, 155, 155, 171, 171, 201, 201, 208, 208, 229, 229, 240, 240, 244, 244, 254, 254, 293, 293, 298, 298, 304, 304, 331, 331, 365, 365, 372, 372, 378, 378, 411, 411, 419, 419, 440, 440, 489, 489, 507, 507, 516, 516, 528, 528, 570, 570, 574, 574, 743, 743, 753, 753]}, "dispersion_cm-1": {"(ζ, 0, 0)": {"ζ = 0": [0, 0, 0, 119, 132, 153, 154, 168, 170, 182, 185, 193, 195, 196, 199, 203, 218, 222, 226, 233, 249, 253, 266, 273, 275, 278, 293, 305, 309, 314, 324, 329, 329, 349, 350, 358, 382, 389, 410, 415, 441, 444, 450, 458, 463, 475, 477, 494, 506, 524, 527, 532, 538, 579, 584, 586, 721, 731, 754, 780], "ζ = 1/4*": [76, 86, 114, 122, 135, 145, 154, 157, 176, 177, 182, 183, 187, 199, 200, 210, 213, 224, 232, 233, 243, 250, 261, 275, 286, 289, 298, 298, 304, 318, 320, 337, 341, 348, 362, 367, 393, 393, 404, 411, 425, 433, 439, 446, 467, 492, 496, 508, 522, 529, 536, 544, 549, 577, 577, 582, 731, 745, 760, 782], "ζ = 1/2": [93, 106, 112, 130, 138, 145, 150, 156, 157, 171, 176, 190, 198, 199, 214, 220, 225, 231, 238, 241, 248, 260, 270, 273, 274, 276, 296, 298, 298, 314, 319, 321, 354, 357, 385, 386, 388, 388, 408, 420, 420, 425, 431, 432, 483, 485, 503, 509, 549, 553, 558, 559, 560, 564, 565, 571, 748, 751, 775, 776]}, "(0, ζ, 0)": {"ζ = 0": [0, 0, 0, 119, 131, 153, 155, 166, 170, 182, 186, 193, 194, 195, 196, 203, 213, 226, 231, 233, 253, 254, 263, 269, 274, 278, 294, 298, 309, 311, 321, 329, 331, 337, 358, 375, 382, 388, 415, 418, 441, 444, 447, 450, 459, 471, 477, 494, 506, 526, 532, 534, 544, 579, 584, 586, 719, 731, 754, 780], "ζ = 1/4*": [69, 72, 112, 130, 131, 146, 156, 161, 164, 173, 180, 185, 186, 201, 202, 208, 210, 221, 234, 246, 247, 256, 270, 272, 279, 283, 296, 296, 310, 313, 319, 329, 343, 354, 362, 367, 373, 404, 408, 417, 429, 435, 444, 454, 463, 471, 494, 500, 525, 529, 534, 534, 550, 576, 583, 584, 729, 737, 757, 781], "ζ = 1/2": [115, 115, 124, 124, 138, 138, 150, 150, 170, 170, 174, 174, 189, 189, 219, 219, 229, 229, 239, 239, 256, 256, 270, 270, 282, 282, 297, 297, 309, 309, 323, 323, 352, 352, 371, 371, 386, 386, 417, 417, 430, 430, 436, 436, 484, 484, 497, 497, 523, 523, 557, 557, 568, 568, 572, 572, 745, 745, 769, 769]}, "(0, 0, ζ)": {"ζ = 0": [0, 0, 0, 119, 132, 153, 154, 170, 175, 182, 185, 193, 195, 196, 202, 203, 214, 222, 226, 233, 249, 253, 263, 273, 275, 278, 292, 305, 309, 319, 324, 326, 329, 349, 352, 358, 382, 388, 410, 418, 441, 444, 450, 459, 460, 463, 477, 494, 506, 524, 527, 532, 544, 579, 584, 586, 722, 731, 754, 780], "ζ = 1/4*": [46, 50, 91, 111, 121, 150, 152, 170, 175, 176, 187, 194, 196, 203, 208, 209, 213, 217, 225, 231, 242, 255, 264, 271, 279, 282, 290, 299, 303, 323, 325, 326, 330, 344, 353, 360, 385, 388, 407, 410, 443, 449, 451, 457, 461, 472, 473, 506, 509, 522, 529, 534, 541, 580, 580, 585, 731, 738, 759, 779], "ζ = 1/2": [85, 85, 93, 93, 150, 150, 165, 165, 169, 169, 185, 185, 193, 193, 204, 204, 226, 226, 230, 230, 244, 244, 269, 269, 285, 285, 295, 295, 304, 304, 328, 328, 336, 336, 356, 356, 394, 394, 400, 400, 448, 448, 457, 457, 463, 463, 494, 494, 516, 516, 534, 534, 563, 563, 583, 583, 742, 742, 771, 771]}}, "density_of_states": {"bin_width_cm-1": 40, "percent_of_modes": [0, 1, 4, 8, 9, 10, 8, 9, 6, 7, 7, 4, 6, 8, 5, 0, 0, 0, 4, 3]}, "mean_frequency_cm-1": 351, "mean_frequency_by_element_cm-1": {"Ca": 208, "Mn": 343, "Zr": 235, "O": 420}, "debye_temperature_of_the_mean_frequency_K": 674, "widest_gap_cm-1": 130, "branch_groups": [{"branches": 56, "range_cm-1": [0, 589], "kinetic_energy_percent": {"O": 58, "Ca": 21, "Zr": 11, "Mn": 11}}, {"branches": 4, "range_cm-1": [719, 782], "kinetic_energy_percent": {"O": 94}}], "zero_point_energy_meV_per_atom": 65.3, "vibrational_free_energy_meV_per_atom": {"50 K": 65, "100 K": 64, "200 K": 57, "298 K": 41, "600 K": -42, "1000 K": -207}, "vibrational_entropy_J_per_K_mol_atoms": {"50 K": 0.6, "100 K": 3.6, "200 K": 11.3, "298 K": 18.3, "600 K": 33.4, "1000 K": 45.6}, "isochoric_heat_capacity_J_per_K_mol_atoms": {"50 K": 1.9, "100 K": 7.2, "200 K": 15.3, "298 K": 19.4, "600 K": 23.2, "1000 K": 24.3}, "isochoric_specific_heat_at_298_K_J_per_g_K": 0.6, "mean_on_site_force_constant_N_per_m": {"Ca": 118, "Mn": 442, "Zr": 371, "O": 194}, "rms_displacement_along_one_axis_at_298_K_Å": {"Ca": 0.081, "Mn": 0.051, "Zr": 0.056, "O": 0.077}, "rms_displacement_along_one_axis_at_0_K_Å": {"Ca": 0.048, "Mn": 0.033, "Zr": 0.032, "O": 0.056}, "rms_displacement_by_axis_at_298_K_Å": {"Ca": {"a": 0.08, "b": 0.08, "c": 0.082}, "Mn": {"a": 0.051, "b": 0.051, "c": 0.051}, "Zr": {"a": 0.056, "b": 0.055, "c": 0.057}, "O": {"a": 0.076, "b": 0.077, "c": 0.078}}}, "ground_state": {"method": "r²SCAN+U", "program": "dft", "energy_above_hull_meV_per_atom": 3, "magnetic_order": "antiferromagnetic"}, "notes_on_the_results": {"notes": ["The optical frequencies at Γ are without the shift of the longitudinal modes, which takes none above the highest.", "The zone's boundary is listed only where a wave doubles the cell. The softest mode there has 35% of its kinetic energy on Zr, 26% on O, 26% on Ca and 13% on Mn, and moves the atoms mostly along a.", "The forces are those of its calculated antiferromagnetic order at 0 K.", "The remaining notes are on the crystal's structure and ground state.", "In rougher runs, whose k-points may differ, another magnetic order lies only 1.2 meV per Mn above the one that is given, and has a gap in r²SCAN+U that is about 0.3 eV wider."]}, "run_times": {"this_property": ["r²SCAN+U single point, 145 runs (spin-polarised): from 11 s (20 atoms, 64 k-points) to 98 s (40 atoms, 32 k-points) on 16 vCPUs, summing to 1.8 h.", "PBEsol+U single point (20 atoms, 36 k-points, spin-polarised): 38 s on 4 vCPUs (Intel Xeon).", "PBEsol+U single point (20 atoms, 200 k-points, spin-polarised): 41 s on 16 vCPUs (Intel Xeon).", "PBEsol+U relaxation (20 atoms, 36 k-points, spin-polarised, 5 steps): 37 s on 16 vCPUs (Intel Xeon).", "PBEsol+U single point with band energies, 3 runs (20 atoms, 200 k-points, spin-polarised): from 33 s (bands at 67 k-points) to 1.7 min (bands at 154 k-points) on 16 vCPUs (Intel Xeon), summing to 2.9 min.", "PBEsol+U DFPT permittivity and Born charges with their ground state (20 atoms, 72 k-points, further k-points of its own for the field's response, spin-polarised): 4.5 min on 16 vCPUs (Intel Xeon).", "phonopy, phonon spectrum and thermal properties from given force constants (20 atoms): 16 s on 4 vCPUs (Intel Xeon).", "phonopy, phonon density of states from given force constants (20 atoms): 5 s on 4 vCPUs (Intel Xeon).", "phonopy, phonon dispersion from given force constants (20 atoms): 2 s on 4 vCPUs (Intel Xeon).", "Together these used 31 vCPU-hours."]}}